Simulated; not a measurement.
{"formula": "Ag3AsS4", "space_group": "I-42m", "property": "orbital make-up of the electronic states", "method": {"name": "r²SCAN, with Löwdin's projections of the states", "program": "our DFT code", "known_error": "In our tests on 61 crystals, our DFT code and VASP agreed within 0.05 eV on a centre and 1 point on a share nine times in ten, but another choice of orbitals often changes a share by 10 to 60% of itself, and typically moves a centre by 0.1 eV, or by 0.3 for an early metal's d and 0.7 for a metal's p."}, "notes": ["Our DFT code projects the states on free atoms' orbitals, made orthogonal by Löwdin's method, and our own script averages over energy, so counts and shares are approximate.", "A shell's centre is the mean energy of the middle 80% of its filled states, over all its element's atoms, and its marks are the means around their 10% and 90% points. Its count includes its share of the bonds, so a formally empty shell has one too.", "Energies are from the valence-band top, and states are counted down to −12 eV, or −17 for As 4s, As 4p and S 3p. A shell may have gaps between its marks, so its centre is a mean and needn't be a level. Weight in a distant band can pull a mark far out, and the centre too.", "The shares of the highest filled and the lowest empty state are means over any states that are degenerate with them. Those within 0.3 eV can differ, since a flatter band nearby can outweigh that state.", "The remaining notes are on the crystal's structure and ground state.", "r²SCAN puts Cu's and Ag's filled d levels too high, so such a compound's gap is typically 0.6 to 1.1 eV too narrow, and can close."], "caution": "Some of these results are doubtful; see the notes after them.", "structure": {"cell": {"a": 5.726, "c": 11.098}, "sites": [["Ag", "2a", 0, 0, 0], ["Ag", "4d", 0, 0.5, 0.25], ["As", "2b", 0, 0, 0.5], ["S", "8i", 0.222, 0.222, 0.3851]], "relaxed_in": "r²SCAN", "starting_structure": "a calculated one from the Open Quantum Materials Database"}, "values": {"filled_shells": {"Ag 4d": {"electrons_per_atom": 9.8, "centre_eV": -3.18, "lower_mark_eV": -4.4, "upper_mark_eV": -1.4}, "As 4s": {"electrons_per_atom": 1.4, "centre_eV": -13.27, "lower_mark_eV": -15.8, "upper_mark_eV": -8.1}, "As 4p": {"electrons_per_atom": 2.7, "centre_eV": null, "lower_mark_eV": null, "upper_mark_eV": -2.7}, "S 3p": {"electrons_per_atom": 4.7, "centre_eV": -3.17, "lower_mark_eV": -6.1, "upper_mark_eV": -0.5}}, "shares_within_0.3_eV_of_the_valence_band_top_percent": {"S 3p": 66, "Ag 4d": 31, "As 4p": 1, "the rest": 3}, "shares_within_0.3_eV_of_the_conduction_band_bottom_percent": {"S 3p": 37, "As 4s": 15, "Ag 4d": 5, "the rest": 43}, "shares_of_the_highest_filled_state_percent": {"S 3p": 67, "Ag 4d": 31, "the rest": 2}, "shares_of_the_lowest_empty_state_percent": {"S 3p": 27, "As 4s": 16, "Ag 4d": 3, "the rest": 54}}, "ground_state": {"method": "r²SCAN", "program": "our DFT code", "energy_above_hull_meV_per_atom": 10, "magnetic_order": "none"}, "notes_on_the_results": {"notes": ["Part of As 4p lies far down, among the s bands, which pull its lower mark down to −13.4 eV, and can pull its centre too, which comes out at −7.19 eV, so neither is given as a value.", "The rest of the states lies in shells that aren't named, such as most elements' outer s, or in no orbital, as between the atoms. At the conduction-band bottom it is so large that the named shells are a poor description. Most metals' empty p shells aren't projected on, so their neighbours' counts and shares take in part of that weight.", "The remaining notes are on the crystal's structure and ground state.", "The crystal lies 10 meV per atom above another structure of this formula, a measured one (COD 1509825) in space group Pmn2_1."]}, "run_times": {"this_property": ["Our DFT code, r²SCAN single point with density of states (8 atoms, 6×6×6 k-mesh, 11×11×11 k-mesh for the density of states): 14 s on 16 vCPUs (AMD EPYC)."]}}